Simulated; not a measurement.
{"formula": "LaTaB4", "space_group": "P6/mmm", "property": "relaxed structure and formation energy", "method": {"name": "r²SCAN", "program": "dft", "known_error": "On alloys and other crystals with few anions or none in our tests, it missed measured formation enthalpies by 0.05 eV per atom and volumes by 1.5% on average. Its competing phases and elements may have used any of our builds. Put on one zero, their energies agreed within 0.13 meV per atom in nine of ten, but about one magnetic run in fifty ended in another state."}, "notes": ["A learned potential took the relaxation's first steps, and DFT finished it. No distortion of lower symmetry was looked for, except any that an order of spins or orbitals brings, so the crystal may be unstable against one.", "The values with spin–orbit coupling rest on a further run, with no atom moved. All the others leave it out.", "The hull is built from a list of measured and predicted phases of these elements, in the same method. Most of those were relaxed by a learned potential and then loosely by DFT, which in a few left the potential's cell as it was.", "In our tests the cohesive energies of 22 transition metals missed by 0.4 eV per atom on average, and a compound carries its elements' errors in proportion.", "The states at the Fermi level are averaged over about 0.1 eV.", "Our list of phases has no other structure of this formula, so none was compared."], "values": {"formation_energy_eV_per_atom": -0.633, "energy_above_hull_meV_per_atom": 52, "cohesive_energy_eV_per_atom": 6.74, "band_gap_eV": 0.0, "states_at_fermi_level_per_eV_per_atom": 0.15, "unenhanced_sommerfeld_coefficient_mJ_per_K2_per_mol_of_atoms": 0.34, "density_g_per_cm3": 9.02, "volume_Å3_per_atom": 11.14, "magnetic_order": "none", "formation_energy_with_spin_orbit_eV_per_atom": -0.63, "band_gap_with_spin_orbit_eV": 0.0, "states_at_fermi_level_with_spin_orbit_per_eV_per_atom": 0.15, "dimensions_of_bonding": 3, "is_polar": false, "nearest_neighbours_Å": {"B–B": 1.81, "Ta–B": 2.45, "La–B": 2.9}, "neighbours": {"La": "12 B at 2.90 Å and 6 La at 3.14 Å", "Ta": "12 B at 2.45 Å and 6 Ta at 3.14 Å", "B": "3 B at 1.81 Å, 3 Ta at 2.45 Å and 3 La at 2.90 Å"}, "shortest_distances_of_other_pairs_Å": {"La–Ta": 3.91}, "lowest_mixture_of_other_formulas": [{"formula": "LaB4", "space_group": "P4/mbm", "share_of_atoms": 0.625, "formation_energy_eV_per_atom": -0.623, "structure_is_from": "the Materials Project"}, {"formula": "TaB", "space_group": "Cmcm", "share_of_atoms": 0.333, "formation_energy_eV_per_atom": -0.884, "structure_is_from": "the Materials Project"}, {"formula": "La", "share_of_atoms": 0.042}], "energy_above_that_mixture_meV_per_atom": 52}, "structure": {"cell": {"a": 3.14, "c": 7.826}, "sites": [["La", "1a", 0, 0, 0], ["Ta", "1b", 0, 0, 0.5], ["B", "4h", "1/3", "2/3", 0.2898]], "relaxed_in": "r²SCAN", "before_relaxation": {"source": "a calculated one from the Open Quantum Materials Database", "space_group": "P6/mmm", "cell": {"a": 3.148, "c": 7.781}, "sites": [["La", "1a", 0, 0, 0], ["Ta", "1b", 0, 0, 0.5], ["B", "4h", "1/3", "2/3", 0.2875]]}}, "notes_on_the_results": {"notes": ["The formation energy is relative to double hcp La, bcc Ta and α-rhombohedral B.", "The relaxed crystal is itself among the listed phases, one from OQMD.", "No lower state came from starting with parallel spins.", "Its electrons could fill whole bands, but these overlap the next by at least 1.15 eV."]}, "run_times": {"relaxation_and_ground_state": ["The learned potential PET-MAD, first guess at the structure, which DFT may not use (6 atoms): 10 s on 4 vCPUs (AMD EPYC).", "r²SCAN single point, 5 runs (6 atoms): from 6 s (605 k-points, light settings) to 9 s (1,792 k-points) on 4 vCPUs, summing to 37 s.", "r²SCAN relaxation (6 atoms, 720 k-points, 6 steps): 9 s on 4 vCPUs (AMD EPYC).", "r²SCAN single point with band energies (6 atoms, 735 k-points, bands at 260 k-points): 10 s on 4 vCPUs (AMD EPYC).", "r²SCAN single point with density of states (6 atoms, 324 k-points, 2,592-point k-mesh for the density of states): 8 s on 4 vCPUs (Intel Xeon).", "r²SCAN+SOC single point with density of states (6 atoms, 324 k-points, 2,592-point k-mesh for the density of states): 10 s on 16 vCPUs (AMD EPYC).", "Together these used 7.6 vCPU-minutes."]}}